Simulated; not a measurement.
{"formula": "Sr5Mg2", "space_group": "C2/c", "property": "relaxed structure and formation energy", "method": {"name": "r²SCAN", "program": "dft", "known_error": "On alloys and other crystals with few anions or none in our tests, it missed measured formation enthalpies by 0.05 eV per atom and volumes by 1.5% on average. Its competing phases and elements may have used any of our builds. Put on one zero, their energies agreed within 0.13 meV per atom in nine of ten, but about one magnetic run in fifty ended in another state."}, "notes": ["The hull is built from a list of measured and predicted phases of these elements, in the same method. Most of those were relaxed by a learned potential and then loosely by DFT, which in a few left the potential's cell as it was.", "The states at the Fermi level are averaged over about 0.1 eV.", "A label such as Sr1 counts that element's sites, in the structure's order.", "The formation energy is relative to fcc Sr (ferromagnetic in r²SCAN, unlike the real metal; the moments lower that metal by about 8 meV per Sr atom) and hcp Mg.", "Our list of phases has no other structure of this formula, so none was compared."], "caution": "Some of these results are doubtful; see the notes after them.", "structure": {"cell": {"a": 18.586, "b": 7.104, "c": 10.101, "beta": 98.58}, "sites": [["Sr", "4e", 0, 0.167, 0.25], ["Sr", "8f", 0.0983, 0.3406, 0.9271], ["Sr", "8f", 0.2209, 0.1175, 0.3219], ["Mg", "8f", 0.0984, 0.174, 0.58]], "relaxed_in": "r²SCAN", "before_relaxation": {"source": "a calculated one from the Alexandria database", "space_group": "C2/c", "cell": {"a": 18.2, "b": 6.927, "c": 10.283, "beta": 98.55}, "sites": [["Sr", "4e", 0, 0.1845, 0.25], ["Sr", "8f", 0.1029, 0.3317, 0.9305], ["Sr", "8f", 0.2199, 0.1367, 0.3208], ["Mg", "8f", 0.0952, 0.1718, 0.5794]]}}, "values": {"formation_energy_eV_per_atom": 0.017, "energy_above_hull_meV_per_atom": 64, "cohesive_energy_eV_per_atom": 1.75, "band_gap_eV": 0.0, "states_at_fermi_level_per_eV_per_atom": 0.81, "unenhanced_sommerfeld_coefficient_mJ_per_K2_per_mol_of_atoms": 1.9, "density_g_per_cm3": 2.45, "volume_Å3_per_atom": 47.1, "magnetic_order": "antiferromagnetic", "kind_of_order_is_decided_in_this_method": true, "net_moment_μB_per_formula_unit": 0.0, "dimensions_of_bonding": 3, "is_polar": false, "nearest_neighbours_Å": {"Sr–Mg": 3.56}, "neighbours": {"Sr1": "4 Mg (2 at 3.56 and 2 at 3.62 Å) and 8 Sr at 4.08 to 4.31 Å", "Sr2": "4 Mg at 3.70 to 3.97 Å and 10 Sr at 4.16 to 4.72 Å", "Sr3": "3 Mg (1 at 3.67, 1 at 3.71 and 1 at 3.73 Å) and 9 Sr at 4.05 to 4.67 Å", "Mg": "9 Sr at 3.56 to 3.97 Å"}, "lowest_mixture_of_other_formulas": [{"formula": "Sr", "share_of_atoms": 0.571}, {"formula": "SrMg2", "space_group": "P6_3/mmc", "share_of_atoms": 0.429, "formation_energy_eV_per_atom": -0.111, "structure_is_from": "the Materials Project"}], "energy_above_that_mixture_meV_per_atom": 64}, "notes_on_the_results": {"notes": ["DFT reaches this structure both by itself and after a learned potential has taken the relaxation's first steps. No distortion of lower symmetry was looked for, except any that an order of spins or orbitals brings, so the crystal may be unstable against one.", "Only some starts reach its moments, and DFT often gives such a metal moments that the real one lacks, so this one's may not be real."]}, "run_times": {"relaxation_and_ground_state": ["The learned potential PET-MAD, first guess at the structure, which DFT may not use (14 atoms): 17 s on 4 vCPUs (AMD EPYC).", "r²SCAN single point, 3 runs (14 atoms): from 16 s (50 k-points, light settings) to 95 s (16 k-points, spin-polarised) on 4 vCPUs (AMD EPYC), summing to 3.2 min.", "r²SCAN single point, 8 runs (spin-polarised, light settings): from 17 s (14 atoms, 50 k-points) to 3.0 min (28 atoms, 32 k-points) on 16 vCPUs (AMD EPYC), summing to 9.8 min.", "r²SCAN relaxation, 7 runs (14 atoms): from 21 s (72 k-points, 6 steps) to 3.2 min (72 k-points, spin-polarised, 5 steps) on 16 vCPUs (AMD EPYC), summing to 11 min.", "r²SCAN single point with band energies (14 atoms, 162 k-points, bands at 130 k-points, spin-polarised): 2.8 min on 16 vCPUs (AMD EPYC).", "Together these used 6.4 vCPU-hours."]}}